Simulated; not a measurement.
{"formula": "Sc2GeS4", "space_group": "Pnma", "property": "lattice thermal conductivity", "of": {"temperature_K": 600}, "method": {"name": "the phonons' Boltzmann equation with three-phonon, four-phonon and isotope scattering, and wave-like tunnelling between branches, on forces from r²SCAN", "program": "The DFT code, phono3py 4.13 and FourPhonon 1.3, with our own scripts for the force constants", "known_error": "In our tests near 300 K, some in PBEsol, crystals that were too anharmonic for this method or had imaginary modes came out at 0.3 to 4 times the measured value."}, "notes": ["The crystal is taken as perfectly ordered, and any mixing of its elements on one kind of site, as in a solid solution, would usually lower the conductivity, and greatly if their masses differ widely.", "Wavevectors q are in the reciprocal axes of the conventional cell.", "The remaining notes are on the crystal's structure and ground state.", "The gap in r²SCAN is typically 20 to 30% too narrow, by our tests."], "caution": "Some of these results are doubtful; see the notes after them.", "structure": {"cell": {"a": 11.869, "b": 3.719, "c": 13.451}, "sites": [["Sc", "4c", 0.0797, 0.25, 0.1195], ["Sc", "4c", 0.0823, 0.25, 0.5863], ["Ge", "4c", 0.3055, 0.25, 0.329], ["S", "4c", 0.0827, 0.25, 0.9255], ["S", "4c", 0.2884, 0.25, 0.6644], ["S", "4c", 0.3784, 0.25, 0.9667], ["S", "4c", 0.4631, 0.25, 0.2204]], "relaxed_in": "r²SCAN", "starting_structure": "a calculated one from the Alexandria database"}, "values": {"conductivity_W_per_m_K": null}, "ground_state": {"method": "r²SCAN", "program": "dft", "energy_above_hull_meV_per_atom": 78, "magnetic_order": "none"}, "notes_on_the_results": {"notes": ["The conductivity isn't settled, since at 600 K the calculated widths of its phonons are on average 22.1% of their frequencies, counting none as over 100%, and we trust this perturbation theory only up to 8%. The fitted force constants give no imaginary phonon.", "The solution itself came to 0.61 W/(m K), as a mean over directions. That and the figures below may be far off, and count as no values. In our tests, crystals that were too anharmonic mostly came out at 0.4 to 0.9 times their measured conductivities, but CuI at 4 times. The force constants were fitted to the forces in 50 randomly displaced supercells, with Born charges found by perturbation theory with r²SCAN.", "By direction, the solution came to 0.48 W/(m K) along a, 0.82 along b and 0.53 along c.", "The heat capacity is 1.91 MJ/(m³ K). In displacements as large as classical thermal motion's, the cubic forces are 27% of the harmonic ones. The strongest bonds set that figure, which says little of a loosely held atom. Over all the modes, most of which carry little heat, the phonons' widths are on average 22.1% of their frequencies. Four-phonon collisions make 25% of the scattering of those that carry the heat.", "Half of the heat is carried by phonons below 112 cm⁻¹, and nine tenths below 319, in a spectrum that reaches 383. Half is carried by free paths of over 0.50 nm, in modes that hold 6.1% of the heat capacity. Half is carried by phonons that are faster than 1.7 km/s, and half by those that live longer than 0.33 ps. These medians follow whichever modes still carry the heat, so more scattering can raise them.", "By frequency, in steps of 50 cm⁻¹ from zero, the shares of the heat are 24, 22, 21, 12, 4, 5 and 10%, with 3% above 350. By branch, counted from the lowest at each wavevector, the first 6 carry 3, 6, 1, 1, 6 and 9%, and the other 78 together 73%.", "These are the 8 modes with the largest shares of the heat on this mesh of 195 wavevectors, each with its number of equivalent wavevectors, its frequency, speed and lifetime, and their joint share: branch 6 at q = (1/5, 0, 0), ×2, 26 cm⁻¹, 4.4 km/s, 3.5 ps, 3.8%; branch 5 at q = (1/5, 0, 1/3), ×4, 28 cm⁻¹, 2.7 km/s, 2.4 ps, 2.5%; branch 2 at q = (1/5, 0, 0), ×2, 14 cm⁻¹, 2.3 km/s, 7.4 ps, 2.2%; branch 6 at q = (0, 1/13, 0), ×2, 39 cm⁻¹, 5.0 km/s, 1.1 ps, 2.0%; branch 5 at q = (2/5, 0, 1/3), ×4, 37 cm⁻¹, 2.4 km/s, 2.2 ps, 1.3%; branch 11 at q = (1/5, 1/13, 1/3), ×8, 69 cm⁻¹, 3.5 km/s, 0.42 ps, 1.3%; branch 2 at q = (1/5, 1/13, 0), ×4, 27 cm⁻¹, 3.1 km/s, 1.1 ps, 1.3%; branch 2 at q = (0, 1/13, 0), ×2, 22 cm⁻¹, 3.1 km/s, 1.5 ps, 1.1%. The modes nearest Γ also stand for the longer waves that the mesh misses, so their shares, and those of the lowest frequencies, depend on the mesh. The four-phonon rates are sampled at random, so the lifetime and share of a mode that is scattered mostly that way can be far off.", "It would be 18% higher without four-phonon scattering, the same with one isotope of each element, and 1% lower by relaxation times, which treat every collision as resisting the flow. Tunnelling between modes gives 71% of it, or 0.43 W/(m K), which is left out of the shares of the heat above. In grains of 100 nm, whose walls scatter every phonon, it is 0.61 W/(m K), or 100% as much. That includes 0.43 W/(m K) of tunnelling, which was calculated again with the walls' scattering added to the modes' widths. Of the heat in those grains, tunnelling aside, half is carried below 114 cm⁻¹ and nine tenths below 319, and the lowest three branches carry 10%. With tunnelling, the conductivity within such a grain is 0.48 W/(m K) along a, 0.81 along b and 0.53 along c. Tunnelling isn't calculated again for the mean values without four-phonon scattering and with one isotope of each element, but is held at 0.43 W/(m K).", "By the fitted force constants, the lowest optical mode at Γ is 18 cm⁻¹, moving the atoms mostly along b, with 89% of its kinetic energy on Ge; and the lowest mode of the waves that double the cell, at q = (1/2, 0, 0), is 17 cm⁻¹, moving the atoms mostly along b, with 78% of its kinetic energy on Ge and 14% on S. Under 40 cm⁻¹ the fit can be off by tens of cm⁻¹, and can hide a weak instability. A mode can be low because its atoms are heavy, so these shares needn't show which atom is held most loosely.", "At 600 K its phonons are strongly damped. Heat then also shifts their frequencies, which is left out, and can change the value by a third or more.", "A separate calculation of its harmonic spectrum, by frozen waves, found no imaginary mode at its own wavevectors."]}, "run_times": {"this_property": ["Drawing of randomly displaced supercells: 3 s on 4 vCPUs (AMD EPYC).", "r²SCAN single point, 54 runs: from 19 s (112 atoms, 3 k-points) to 85 s (140 atoms, 2×2×2 k-mesh) on 16 vCPUs (AMD EPYC), summing to 36 min.", "r²SCAN DFPT permittivity and Born charges with their ground state (28 atoms, 40 k-points, further k-points of its own for the field's response): 2.2 min on 16 vCPUs (AMD EPYC).", "phono3py and FourPhonon, phonon Boltzmann transport with three-phonon scattering and randomly sampled four-phonon processes, after a fit of force constants to given forces (28 atoms, 195 three-phonon q-points): 6.9 min on 16 vCPUs (AMD EPYC).", "Together these used 12 vCPU-hours."]}}